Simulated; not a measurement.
{"formula": "FePtGaO6", "space_group": "P-31c", "property": "a calculation that gave no result", "of": {"calculation": "a fit to the energies of spin orders", "settings": {"transition": "Néel"}}, "method": {"name": "a fit to the energies of spin orders, for the crystal as relaxed in r²SCAN+U (U = 2.5 eV on Fe)", "program": "The DFT code for the ground state"}, "notes": ["The remaining notes are on the crystal's structure and ground state.", "With spin–orbit coupling a gap in r²SCAN+U is usually too narrow, so it needn't be nearer the real one than the gap without.", "The magnetic orders were compared without spin–orbit coupling, which is strong on Pt, and can change which is lowest.", "r²SCAN+U can choose the wrong magnetic order, or give one to a crystal that really has none."], "caution": "The crystal's structure or ground state is in some doubt; see the notes after the results.", "structure": {"cell": {"a": 5.024, "c": 8.572}, "sites": [["Fe", "2b", 0, 0, 0], ["Pt", "2c", "1/3", "2/3", 0.25], ["Ga", "2d", "2/3", "1/3", 0.25], ["O", "12i", 0.0009, 0.3424, 0.1281]], "relaxed_in": "r²SCAN+U (U = 2.5 eV on Fe)", "starting_structure": "a calculated one from the Alexandria database"}, "ground_state": {"method": "r²SCAN+U", "program": "dft", "energy_above_hull_meV_per_atom": 143, "magnetic_order": "antiferromagnetic", "kind_of_order_is_decided_in_this_method": false}, "notes_on_the_results": {"notes": ["The calculation in r²SCAN+U (U = 2.5 eV on Fe) gave no ordering temperature. The couplings were to be fitted to the energies of collinear orders. 12 runs were made, in cells of up to 36 atoms, of which 5 are left out, for moments that changed their sizes or directions. The k-meshes have 54 to 144 points. The order's distortion, which is averaged out of the structure, is left out of these runs too. It lowers the calculated order, so the model can understate that order's stability and its ordering temperature. That leaves too few to fix the couplings, so there are no values. Spins that turn over or change size with their order don't follow a Heisenberg model.", "The remaining notes are on the crystal's structure and ground state.", "In its magnetic order, a distortion shifts atoms by up to 0.06 Å, which is averaged out in the structure that is given.", "The crystal has moments on Pt, which has no U, and in our tests on such compounds so narrow a gap in r²SCAN+U was typically a seventh of HSE06's."]}, "run_times": {"this_calculation": ["r²SCAN+U single point, 9 runs (spin-polarised): from 15 s (18 atoms, 144 k-points) to 79 s (36 atoms, 54 k-points) on 16 vCPUs (AMD EPYC), summing to 6.0 min.", "r²SCAN+U single point, 3 runs (18 atoms, 144 k-points, spin-polarised): 25 to 68 s each on 4 vCPUs (AMD EPYC), summing to 2.2 min.", "Together these used 1.8 vCPU-hours."]}}